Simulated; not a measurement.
{"formula": "V3MnIr6", "space_group": "P2_1/m", "property": "relaxed structure and formation energy", "method": {"name": "r²SCAN", "program": "dft", "known_error": "On magnetic metals in our tests, it missed measured formation enthalpies by 0.08 eV per atom and volumes by 2% on average. Its competing phases and elements may have used any of our builds. Put on one zero, their energies agreed within 0.13 meV per atom in nine of ten, but about one magnetic run in fifty ended in another state."}, "notes": ["A learned potential took the relaxation's first steps, and DFT finished it. No distortion of lower symmetry was looked for, except any that an order of spins or orbitals brings, so the crystal may be unstable against one.", "The values with spin–orbit coupling rest on a further run, with no atom moved and the spins started along c. All the others leave it out.", "The hull is built from a list of measured and predicted phases of these elements, in the same method. Most of those were relaxed by a learned potential and then loosely by DFT, which in a few left the potential's cell as it was.", "In our tests the cohesive energies of 22 transition metals missed by 0.4 eV per atom on average, and a compound carries its elements' errors in proportion.", "The states at the Fermi level are averaged over about 0.1 eV.", "A label such as V1 counts that element's sites, in the structure's order.", "The formation energy is relative to bcc V, antiferromagnetic δ-Mn (lower in r²SCAN than its usual form) and fcc Ir.", "Our list of phases has no other structure of this formula, so none was compared.", "r²SCAN can give a metal moments that are too large, or that the real one lacks, and can choose the wrong order."], "values": {"formation_energy_eV_per_atom": -0.512, "energy_above_hull_meV_per_atom": 46, "cohesive_energy_eV_per_atom": 6.51, "band_gap_eV": 0.0, "states_at_fermi_level_per_eV_per_atom": 0.58, "unenhanced_sommerfeld_coefficient_mJ_per_K2_per_mol_of_atoms": 1.37, "density_g_per_cm3": 16.42, "volume_Å3_per_atom": 13.76, "magnetic_order": "antiferromagnetic", "kind_of_order_is_decided_in_this_method": true, "net_moment_μB_per_formula_unit": 0.0, "formation_energy_with_spin_orbit_eV_per_atom": -0.512, "band_gap_with_spin_orbit_eV": 0.0, "states_at_fermi_level_with_spin_orbit_per_eV_per_atom": 0.57, "dimensions_of_bonding": 3, "is_polar": false, "nearest_neighbours_Å": {"V–Ir": 2.6, "Ir–Ir": 2.65, "Mn–Ir": 2.65}, "neighbours": {"V1": "8 Ir at 2.63 to 2.72 Å, 3 V (2 at 2.75 and 1 at 2.79 Å) and 1 Mn at 2.78 Å [anticuboctahedron]", "V2": "11 Ir at 2.63 to 2.78 Å and 1 V at 2.79 Å [anticuboctahedron]", "V3": "9 Ir at 2.60 to 2.75 Å, 2 V at 2.75 Å and 1 Mn at 2.82 Å [anticuboctahedron]", "Mn": "8 Ir at 2.65 to 2.70 Å, 2 Mn at 2.69 Å and 2 V at 2.78 and 2.82 Å [anticuboctahedron]", "Ir1 and Ir2": "4 V at 2.63 to 2.75 Å, 3 Mn at 2.65 to 2.69 Å and 5 Ir at 2.70 to 2.78 Å [anticuboctahedron]", "Ir3": "8 Ir at 2.65 to 2.75 Å and 4 V (1 at 2.67 and 3 at 2.68 Å) [anticuboctahedron]", "Ir4": "5 V at 2.60 to 2.72 Å, 6 Ir (2 at 2.65, 2 at 2.72 and 2 at 2.75 Å) and 1 Mn at 2.70 Å [anticuboctahedron]", "Ir5": "4 V (2 at 2.63, 1 at 2.65 and 1 at 2.71 Å), 7 Ir at 2.67 to 2.75 Å and 1 Mn at 2.68 Å [anticuboctahedron]", "Ir6": "7 V at 2.64 to 2.78 Å and 5 Ir at 2.66 to 2.75 Å [anticuboctahedron]"}, "lowest_mixture_of_other_formulas": [{"formula": "VIr", "space_group": "Cmmm", "share_of_atoms": 0.4, "formation_energy_eV_per_atom": -0.605, "structure_is_from": "the Materials Project"}, {"formula": "VIr3", "space_group": "P6_3/mmc", "share_of_atoms": 0.4, "formation_energy_eV_per_atom": -0.554, "structure_is_from": "the Materials Project"}, {"formula": "MnIr", "space_group": "P4/mmm", "share_of_atoms": 0.2, "formation_energy_eV_per_atom": -0.471, "structure_is_by_analogy": true}], "energy_above_that_mixture_meV_per_atom": 46}, "structure": {"cell": {"a": 7.211, "b": 4.314, "c": 9.443, "beta": 110.48}, "sites": [["V", "2e", 0.0928, 0.25, 0.2271], ["V", "2e", 0.3008, 0.25, 0.0274], ["V", "2e", 0.6823, 0.25, 0.6318], ["Mn", "2e", 0.8953, 0.25, 0.4325], ["Ir", "2e", 0.0889, 0.25, 0.728], ["Ir", "2e", 0.2926, 0.25, 0.5264], ["Ir", "2e", 0.4966, 0.25, 0.8323], ["Ir", "2e", 0.4956, 0.25, 0.3282], ["Ir", "2e", 0.7014, 0.25, 0.1325], ["Ir", "2e", 0.8902, 0.25, 0.929]], "relaxed_in": "r²SCAN", "before_relaxation": {"source": "a calculated one from the Alexandria database", "space_group": "P2_1/m", "cell": {"a": 7.207, "b": 4.317, "c": 9.393, "beta": 109.51}, "sites": [["V", "2e", 0.0872, 0.25, 0.2372], ["V", "2e", 0.3001, 0.25, 0.0319], ["V", "2e", 0.695, 0.25, 0.63], ["Mn", "2e", 0.9084, 0.25, 0.4353], ["Ir", "2e", 0.0889, 0.25, 0.723], ["Ir", "2e", 0.285, 0.25, 0.5271], ["Ir", "2e", 0.4984, 0.25, 0.8322], ["Ir", "2e", 0.4987, 0.25, 0.3324], ["Ir", "2e", 0.7022, 0.25, 0.1348], ["Ir", "2e", 0.8922, 0.25, 0.928]]}}, "notes_on_the_results": {"notes": ["The VIr₃ in the mixture lies 19 meV per atom below a measured form, which is in space group Pm-3m (COD 1538096)."]}, "run_times": {"relaxation_and_ground_state": ["The learned potential PET-OMat, first guess at the structure, which DFT may not use (20 atoms): 8 s on 4 vCPUs (Intel Xeon).", "r²SCAN single point (20 atoms, 36 k-points, spin-polarised): 22 s on 4 vCPUs (AMD EPYC).", "r²SCAN single point, 17 runs (spin-polarised): from 15 s (20 atoms, 120 k-points, light settings) to 2.6 min (40 atoms, 60 k-points, light settings) on 16 vCPUs (Intel Xeon), summing to 18 min.", "r²SCAN relaxation, 3 runs (spin-polarised): from 65 s (20 atoms, 144 k-points, 6 steps) to 2.3 min (40 atoms, 72 k-points, 5 steps) on 16 vCPUs (Intel Xeon), summing to 5.2 min.", "r²SCAN single point with band energies (40 atoms, 168 k-points, bands at 118 k-points, spin-polarised): 6.3 min on 16 vCPUs (Intel Xeon).", "r²SCAN single point with density of states (40 atoms, 36 k-points, 288-point k-mesh for the density of states, spin-polarised): 2.6 min on 16 vCPUs (Intel Xeon).", "r²SCAN+SOC single point with density of states (40 atoms, 36 k-points, 288-point k-mesh for the density of states): 11 min on 16 vCPUs (Intel Xeon).", "Together these used 12 vCPU-hours."]}}